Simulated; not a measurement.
{"formula": "Na2Cu2Si4O11·2H2O", "space_group": "P-1", "property": "altermagnetism and spin splitting", "method": {"name": "r²SCAN+U (U = 3 eV on Cu)", "program": "dft", "known_error": "Its classing of a given order agreed with a second analysis for all 137 antiferromagnets in our tests, so it is as sure as the calculated order and structure."}, "notes": ["These values belong to the calculated collinear order, which may well not be the real one, and another order would have others.", "The remaining notes are on the crystal's structure and ground state.", "In our tests on ten oxides and oxychlorides of divalent Cu, the gap in r²SCAN with a U missed measured ones by 0.4 eV on average, and was from 1.0 too narrow to 0.4 too wide.", "r²SCAN+U can choose the wrong magnetic order, or give one to a crystal that really has none."], "values": {"is_altermagnet": false, "largest_spin_moment_within_a_sphere_μB": 0.74}, "structure": {"cell": {"a": 5.219, "b": 6.398, "c": 8.512, "alpha": 100.83, "beta": 94.42, "gamma": 102.6}, "sites": [["Na", "2i", 0.1423, 0.6386, 0.2993], ["Cu", "2i", 0.2945, 0.1118, 0.5677], ["H", "2i", 0.347, 0.7583, 0.0065], ["H", "2i", 0.4107, 0.2863, 0.9049], ["Si", "2i", 0.0367, 0.1216, 0.188], ["Si", "2i", 0.3832, 0.6608, 0.6692], ["O", "1a", 0, 0, 0], ["O", "2i", 0.0019, 0.0415, 0.6911], ["O", "2i", 0.1804, 0.726, 0.8025], ["O", "2i", 0.2635, 0.4099, 0.5891], ["O", "2i", 0.3262, 0.2952, 0.2247], ["O", "2i", 0.3913, 0.8264, 0.5455], ["O", "2i", 0.4211, 0.7469, 0.1124]], "relaxed_in": "r²SCAN+U (U = 3 eV on Cu)", "starting_structure": "a measured one from the Crystallography Open Database"}, "ground_state": {"method": "r²SCAN+U", "program": "dft", "energy_above_hull_meV_per_atom": 9, "magnetic_order": "antiferromagnetic"}, "notes_on_the_results": {"notes": ["In the calculated order, spins are opposed in all of the Cu–Cu pairs at 3.01 Å and in all at 3.12 Å. The real crystal's pattern can be another.", "It isn't an altermagnet, since an inversion takes one spin's atoms to the other's, which makes the two spins' bands the same at every k-point. None of the orders that were searched is one."]}}